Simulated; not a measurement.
{"formula": "Cu2FeBr6", "space_group": "C2/c", "property": "electric field gradients and quadrupole couplings", "method": {"name": "r²SCAN+U+rVV10 (U = 3 eV on Cu and 2.5 eV on Fe)", "program": "dft", "known_error": "In our tests on 74 crystals, none a known magnet or with a U, 83 quadrupole couplings lay typically 10% from the measured ones, but small ones can be far off, and in four salts with nearly degenerate d orbitals Fe's Mössbauer splittings were mostly 1.6 to 3 times too large."}, "notes": ["The gradients are for atoms at rest. Vzz is the tensor's principal value of largest size. A coupling is the size of eQVzz/h, for the isotope's tabulated quadrupole moment Q (Stone, IAEA, INDC(NDS)-0833, 2021). A site's number counts its element's sites in the structure's order.", "The gradients are those of the magnetic state, whose order, uneven filling of the orbitals or slight distortion can give a site a gradient or an asymmetry that the structure's symmetry forbids. Where it makes a site's atoms differ, the largest is given. An NQR line leaves out the hyperfine field of that order, which would split it.", "The remaining notes are on the crystal's structure and ground state.", "r²SCAN+U+rVV10 can choose the wrong magnetic order, or give one to a crystal that really has none."], "caution": "Some of these results are doubtful; see the notes after them.", "structure": {"cell": {"a": 13.23, "b": 14.599, "c": 5.96, "beta": 119.99}, "sites": [["Cu", "8f", 0.1848, 0.0797, 0.3233], ["Fe", "4e", 0, 0.315, 0.25], ["Br", "8f", 0.1141, 0.4069, 0.6183], ["Br", "8f", 0.1223, 0.232, 0.1387], ["Br", "8f", 0.141, 0.0725, 0.6617]], "relaxed_in": "r²SCAN+U+rVV10 (U = 3 eV on Cu and 2.5 eV on Fe)", "starting_structure": "a calculated one from the Alexandria database"}, "values": {"sites": {"Cu": {"Vzz_1e21_V_per_m2": -5.87, "asymmetry": 0.13, "Vzz_axis": "at 69° to its shortest bond (to Br)", "isotope": "63Cu", "quadrupole_coupling_size_MHz": 31.2, "highest_NQR_line_MHz": 15.7}, "Fe": {"Vzz_1e21_V_per_m2": -1.49, "asymmetry": 0.98}, "Br1": {"Vzz_1e21_V_per_m2": 21.4, "asymmetry": 0.87, "isotope": "79Br", "quadrupole_coupling_size_MHz": 160, "highest_NQR_line_MHz": 89.3}, "Br2": {"Vzz_1e21_V_per_m2": 21.9, "asymmetry": 0.89, "isotope": "79Br", "quadrupole_coupling_size_MHz": 164, "highest_NQR_line_MHz": 92.0}, "Br3": {"Vzz_1e21_V_per_m2": 26.5, "asymmetry": 0.89, "isotope": "79Br", "quadrupole_coupling_size_MHz": 198, "highest_NQR_line_MHz": 111}}}, "ground_state": {"method": "r²SCAN+U+rVV10", "program": "dft", "energy_above_hull_meV_per_atom": 84, "magnetic_order": "ferromagnetic", "kind_of_order_is_decided_in_this_method": false}, "notes_on_the_results": {"notes": ["Among the atoms of Cu, Vzz lies along 2 different directions.", "By Löwdin's projections, Cu's d orbitals hold 9.71 electrons, and dxy + dx²−y² − (dxz + dyz)/2 − dz² is −0.23, with z along the axis of Vzz. These counts move charge from anions to cations, so they compare only between sites with like neighbours, and to about 0.03 electron. A positive imbalance makes Vzz more positive, but uneven p orbitals, which aren't counted, often outweigh it.", "At Fe, Br1, Br2 and Br3, a coarser mesh of k-points may change the gradient by up to a quarter, or by 0.04 × 10²¹ V/m² where it is small.", "Where the asymmetry is near 1, Vzz's sign and axis say little.", "The remaining notes are on the crystal's structure and ground state.", "The crystal's relaxation moved far from the starting structure.", "Started from a learned potential's guess instead, DFT relaxes the crystal into another form, with space group P-1 and 27.96 Å³ per atom, which is 4 meV per atom lower.", "The magnetic order is undecided, since the lowest states are too close to rank with confidence.", "The electrons with a U may settle in several states, and this is the lowest that a search found in this cell.", "The crystal comes out as a metal with its U, which suits insulators: a U favours moments, and an order of charges or orbitals that would open a gap can be missed."]}, "run_times": {"this_property": ["r²SCAN+U+rVV10 single point with electric field gradients, 2 runs (18 atoms, spin-polarised): 1.7 min (200 k-points) and 3.2 min (432 k-points) on 16 vCPUs (AMD EPYC).", "r²SCAN+U+rVV10 single point (18 atoms, 216 k-points, spin-polarised): 2.5 min on 16 vCPUs (AMD EPYC).", "Together these used 2.0 vCPU-hours."]}}